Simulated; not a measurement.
{"formula": "Sn2Te5", "space_group": "C2/m", "property": "dielectric response", "method": {"name": "r²SCAN perturbation theory for the field, and r²SCAN+rVV10 finite displacements for the vibrations, at 0 K", "program": "dft", "known_error": "In our tests against measurements, in r²SCAN, electronic permittivities of main-group and closed-shell compounds were typically 4% too high (65 crystals), and static ones over 40 were from 6 to 130% too high, the largest worst (8, mostly measured at room temperature)."}, "notes": ["The indices and the reflectance, at normal incidence, hold well below the gap and above the vibrations, and the polarisability is by Clausius and Mossotti's relation. A single permittivity is a mean over directions, and the single index and the reflectance follow from the mean electronic permittivity. The principal indices are listed lowest first, and the birefringence is their spread.", "Tensors have x along a and y in the plane of a and b, and a Born tensor is that of the atom at its site's listed position, with a row for each direction of the field. An element's sites are numbered in the structure's order.", "The listed frequencies are harmonic, at Γ and transverse, with each degenerate set given once. Stability away from Γ wasn't calculated.", "The values leave out spin–orbit coupling."], "caution": "Some of these results are doubtful; see the notes after them.", "values": {"static_permittivity": 56.6, "electronic_permittivity": 21.7, "ionic_permittivity": 35.0, "refractive_index": 4.66, "principal_refractive_indices": [3.615, 4.593, 5.56], "birefringence": 1.945, "reflectance_below_the_gap": 0.418, "electronic_polarisability_Å3_per_formula_unit": 51.1, "static_permittivity_tensor": [[51.0, 0, -1.8], [0, 101, 0], [-1.8, 0, 18.3]], "electronic_permittivity_tensor": [[30.9, 0, 0.5], [0, 21.1, 0], [0.5, 0, 13.1]], "born_charges_e": [{"site": "Sn", "mean": 2.43, "tensor": [[0.54, 0, -1.41], [0, 3.62, 0], [0.61, 0, 3.14]]}, {"site": "Te1", "mean": 2.71, "tensor": [[1.29, 0, 0.03], [0, 8.27, 0], [-2.76, 0, -1.41]]}, {"site": "Te2", "mean": -0.86, "tensor": [[0.94, 0, 1.91], [0, -2.74, 0], [0.62, 0, -0.77]]}, {"site": "Te3", "mean": -2.93, "tensor": [[-2.12, 0, -0.52], [0, -5.02, 0], [0.15, 0, -1.65]]}], "infrared_active_frequencies_cm-1": [24, 39, 55, 69, 86, 113, 122, 152, 173], "permittivity_that_each_adds": [5.49, 3.67, 21.8, 0.73, 1.32, 1.07, 0.54, 0.23, 0.13], "other_optical_frequencies_cm-1": [51, 52, 76, 96, 103, 117, 122, 137, 173], "highest_polar_longitudinal_frequency_cm-1": 176}, "structure": {"cell": {"a": 14.419, "b": 4.288, "c": 9.673, "beta": 124.97}, "sites": [["Sn", "4i", 0.3779, 0, 0.6386], ["Te", "2a", 0, 0, 0], ["Te", "4i", 0.1191, 0, 0.5709], ["Te", "4i", 0.3899, 0, 0.0872]], "relaxed_in": "r²SCAN+rVV10", "starting_structure": "a calculated one from the Alexandria database"}, "ground_state": {"method": "r²SCAN+rVV10", "program": "dft", "energy_above_hull_meV_per_atom": 74, "magnetic_order": "none"}, "notes_on_the_results": {"notes": ["Light that passes straight through the layers has indices of 3.980 and 4.593, which differ by 0.613. The least direct gap is only 0.57 eV in r²SCAN, whose gaps are usually too narrow, so the electronic permittivity and the figures that follow from it may be too large. In our tests r²SCAN's ε∞ was 7% above measurement in GaAs, but 29% in Cu₂O, whose band edge has d states.", "For a field straight across the layers the static permittivity is 38.6. Of the 35.0 that the ions add to the mean permittivity, 21.8 comes from the vibration at 55 cm⁻¹ (kinetic energy 100% Te), 5.49 from that at 24 cm⁻¹ (86% Te and 14% Sn) and 3.67 from that at 39 cm⁻¹ (71% Te and 29% Sn). The polar vibrations' mean frequency, weighted by what each adds and taken over inverse squares, is 43 cm⁻¹.", "The lowest optical vibration's kinetic energy is 86% Te and 14% Sn, and the highest one's 63% Te and 37% Sn.", "With so narrow a gap the electronic permittivity can be far off.", "The structure's symmetry forbids piezoelectricity.", "The remaining notes are on the crystal's structure and ground state.", "In r²SCAN+rVV10, a gap as narrow as this crystal's is often half the real one, or less."]}, "run_times": {"this_property": ["r²SCAN+rVV10 finite-difference Γ-point phonons with their ground state, 2 runs (7 atoms): 2.1 min (180 k-points) and 4.9 min (648 k-points) on 16 vCPUs (AMD EPYC).", "r²SCAN DFPT permittivity and Born charges with their ground state (7 atoms, 180 k-points, 400-point k-mesh for the density and further k-points of its own for the field's response): 3.1 min on 16 vCPUs (AMD EPYC).", "Together these used 2.7 vCPU-hours."]}}